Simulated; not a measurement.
{"formula": "Ba8Pd3As", "space_group": "R-3m", "property": "Bader charges", "method": {"name": "r²SCAN+rVV10, with Bader's analysis of the density", "program": "our DFT code", "known_error": "In our tests on over 100 crystals, our DFT code's and VASP's mean charges of an element differed by 0.01 e in the median, and by about 0.3 e at most, in perchlorates, where our DFT code's match a calculation with all the electrons."}, "notes": ["A Bader charge is not an oxidation state: in a salt it's usually smaller, and in an alloy it also counts how the atoms share the space.", "Our own script averages the atoms' charges, and gives any maximum of the density on a bond between two like atoms of a non-metal or metalloid to those atoms.", "Electrons between the atoms, as in an electride, count as an atom's unless the density has a maximum there."], "structure": {"cell": {"a": 9.303, "c": 22.614}, "sites": [["Ba", "6c", 0, 0, 0.2444], ["Ba", "18h", 0.165, 0.835, 0.0917], ["Pd", "9d", 0.5, 0, 0.5], ["As", "3b", 0, 0, 0.5]], "relaxed_in": "r²SCAN+rVV10", "starting_structure": "a calculated one from the Alexandria database"}, "values": {"mean_charges_e": {"Ba": 0.86, "Pd": -1.63, "As": -1.87}, "mean_basin_volumes_Å3": {"Ba": 47.6, "Pd": 44.7, "As": 46.4}, "electrons_outside_the_atoms_per_formula_unit": 0.09}, "ground_state": {"method": "r²SCAN+rVV10", "program": "our DFT code", "energy_above_hull_meV_per_atom": 57, "magnetic_order": "none"}, "notes_on_the_results": {"notes": ["The density has maxima away from the nuclei, whose 0.09 electrons per formula unit belong to no atom."]}, "run_times": {"this_property": ["Our DFT code, r²SCAN+rVV10 single point with Bader charges (12 atoms, 196 k-points): 20 s on 16 vCPUs (AMD EPYC)."]}}